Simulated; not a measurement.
{"formula": "Gd2OsIrP2O2", "space_group": "P-4m2", "property": "Mössbauer parameters", "of": {"nucleus": "155Gd"}, "method": {"name": "r²SCAN", "program": "dft", "known_error": "In our tests its isomer shifts missed 17 measured ones by 0.02 mm/s on average, of a range of 0.7."}, "notes": ["The parameters are for atoms at rest. Velocities are for the γ ray of 86.5 keV. The coupling is eQVzz, for the ground level's tabulated quadrupole moment Q of +1270 mb (Stone, IAEA, INDC(NDS)-0833, 2021).", "The isomer shift is against a source in SmPd₃, from the density at the nucleus by a straight line that is fitted to the measured shifts of 17 sites. Thirteen of those sites are in closely related silicides, and none is in an oxide. In our tests on three metals, Vzz was 0.4 to 1.6 times the measured one.", "Spin–orbit coupling is left out, which can move the gradients at and beside Gd, Os and Ir. In our tests it moved some heavy elements' by next to nothing, and Bi's in Bi₂Se₃ by over half.", "The gradients are those of the magnetic state, whose order, uneven filling of the orbitals or slight distortion can give a site a gradient or an asymmetry that the structure's symmetry forbids.", "The remaining notes are on the crystal's structure and ground state.", "r²SCAN can choose the wrong magnetic order in a metal."], "structure": {"cell": {"a": 3.98, "c": 8.079}, "sites": [["Gd", "2g", 0, 0.5, 0.3622], ["Os", "1a", 0, 0, 0], ["Ir", "1b", 0.5, 0.5, 0], ["P", "2g", 0, 0.5, 0.8481], ["O", "1c", 0.5, 0.5, 0.5], ["O", "1d", 0, 0, 0.5]], "relaxed_in": "r²SCAN", "starting_structure": "a calculated one from the Open Quantum Materials Database"}, "values": {"sites": {"Gd": {"isomer_shift_mm_per_s": 0.54, "quadrupole_coupling_mm_per_s": 4.81, "Vzz_1e21_V_per_m2": 10.9, "asymmetry": 0.11, "Vzz_axis": "along c"}}}, "ground_state": {"method": "r²SCAN", "program": "dft", "energy_above_hull_meV_per_atom": 0, "magnetic_order": "antiferromagnetic"}, "notes_on_the_results": {"notes": ["No hyperfine field is given, since in our tests at Eu and Gd its contact part was 3 to 8 times the whole measured field."]}, "run_times": {"this_property": ["r²SCAN single point with electric field gradients, 2 runs (8 atoms, spin-polarised): 5.1 min (3,072 k-points) and 5.1 min (1,440 k-points) on 16 vCPUs (Intel Xeon)."]}}